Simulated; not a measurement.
{"formula": "CrHfN2", "space_group": "I4_1/amd", "property": "optical response and colour of a metal", "method": {"name": "r²SCAN", "program": "dft", "known_error": "In our tests on 21 metals, its reflectance near 633 nm missed the measured one by 4 percentage points in the median, but by 19 to 28 in copper, TiN and AuAl₂, and in an earlier test by 38 in VN."}, "notes": ["The spectrum is that of independent particles, without local fields or spin–orbit coupling. The free electrons' damping isn't calculated, but taken as 0.1 eV. The transitions between bands are smeared by 0.1 eV, and their lifetimes, which would smooth peaks and dips, are left out.", "A reflectance is a flat surface's at normal incidence, and the colour is that of its mirror reflection in daylight. They and ε are means over polarisations. The film is free-standing and has that mean ε, and the sunlight is AM1.5G. The sphere is far smaller than the wavelength, and a value for a range is a mean over photon energy. The dip is the lowest clear local minimum from 390 to 750 nm, and its place is only rough.", "These are the figures of the magnetic order that is given, and can change much with that order. The plasma energy and colour can be far off if the moments are false.", "The lowest plasmon is taken as the first energy at which ε₁ rises through zero with an ε₂ under 2, or under 5 if that zero is sharp. The strongest peak of energy loss can lie far higher.", "The remaining notes are on the crystal's structure and ground state.", "r²SCAN can give a metal moments that are too large, or that the real one lacks, and can choose the wrong order.", "r²SCAN puts the magnetic metals Cr, Fe and Co too low in energy beside many of their compounds, so this crystal's energy above the hull may be too high."], "structure": {"origin_choice": 2, "cell": {"a": 4.419, "c": 8.648}, "sites": [["Cr", "4a", 0, 0.75, 0.125], ["Hf", "4b", 0, 0.25, 0.375], ["N", "8e", 0, 0.25, 0.1204]], "relaxed_in": "r²SCAN", "starting_structure": "a calculated one from the Alexandria database"}, "values": {"unscreened_plasma_energy_of_free_electrons_eV": 5.69, "least_unscreened_plasma_energy_over_polarisations_eV": 4.16, "polarisation_of_plasmon_and_onset": "across c", "lowest_plasmon_eV": 2.33, "interband_onset_eV": null, "width_of_clear_window_above_plasmon_eV": 0.0, "reflectance_percent": {"450 nm": 19, "550 nm": 32, "633 nm": 55, "650 nm": 57}, "permittivity_at_633_nm": {"ε1": -1.5, "ε2": 3.3}, "dip_in_reflectance": {"wavelength_nm": 510, "reflectance_percent": 18}, "interband_ε2": {"0.5 eV": 2.8, "0.75 eV": 21, "1 eV": 13, "1.25 eV": 8.2, "1.5 eV": 4.9, "2 eV": 2.9, "3 eV": 4.4, "5 eV": 7.4}, "plasmonic_quality_−ε1/ε2_at_633_nm": 0.47, "colour_CIELAB": {"L*": 66, "a*": 21, "b*": 24, "C*": 32}, "sunlight_absorbed_by_an_opaque_piece_percent": 43, "daylight_through_a_10_nm_film_percent": 69, "width_of_hyperbolic_range_eV": 0.0, "absorption_of_a_small_sphere_in_water_um2_per_um3": {"400 to 700 nm": 29, "700 to 1350 nm": 9.0}, "mean_interband_ε2_from_800_to_2500_nm": 11}, "ground_state": {"method": "r²SCAN", "program": "dft", "energy_above_hull_meV_per_atom": 38, "magnetic_order": "ferromagnetic"}, "notes_on_the_results": {"notes": ["The free electrons' plasma energy is 5.69 eV (6.3 across c and 4.2 along c). The plasmon is given for light polarised across c, where the crystal conducts best. With the transitions between bands, the lowest plasmon lies at 2.33 eV, where that polarisation's ε₁ rises through zero and ε₂, with the free electrons' part, is 1.9. By axis, the lowest plasmons are: 2.33 eV across c and none under 8 eV (a zero at 0.61 eV is too damped) along c.", "Up to 8 eV, the mean ε₂ of the transitions between bands has local peaks of 20 at 0.8 eV and 8.1 at 6.3 eV. For light polarised across c, the ε₂ of the transitions between bands is already over 1 at 0.3 eV, the lowest energy that is looked at, so no onset is given. It is over 1 at the plasmon, so no clear window, in which it would stay under 1, opens there.", "At 633 nm, by axis, ε is −4.6 + 2.3i across c and 4.6 + 5.1i along c. Depending on the polarisation, it reflects 71% across c and 24% along c, a contrast of 47 points.", "Between 0.5 and 5 eV, a small sphere of it in water absorbs with its most prominent peak at 2.05 eV, where its cross-section for each volume is 74 μm² per μm³ and ε is −3.3 + 2.1i for the polarisation that absorbs most. The sphere's plasmon needs ε₁ near −3.5 and a small ε₂.", "From 1.64 eV to 2.33 eV, ε₁ is negative for one polarisation and positive for another, and that is the widest of several such stretches. But to count as hyperbolic it has to be larger in size than ε₂ in both, and no such range is 0.05 eV wide. Within that stretch it comes nearest at 2.00 eV, where ε is −4.0 + 2.2i across c and 5.1 + 5.4i along c."]}, "run_times": {"this_property": ["r²SCAN single point with independent-particle optics (8 atoms, 1,024 k-points, 104 bands, k·p interpolation between the k-points, spin-polarised): 2.7 min on 4 vCPUs (AMD EPYC)."]}}